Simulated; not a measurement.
{"property": "capture of carriers at a defect's level", "host": "monoclinic HfO₂", "formula": "HfO2", "space_group": "P2_1/c", "defect": "an interstitial Ta", "symbol": "Ta_i", "level": "(+2/+1)", "series": ["Capture at the levels of Ta_i in monoclinic HfO₂", "Capture at the (+2/+1) level of Ta_i in monoclinic HfO₂, alone and with a neighbouring defect", "Capture at the (+2/+1) level of interstitials in monoclinic HfO₂", "Capture at the (+2/+1) level of interstitial Ta, in several hosts"], "method": "Every value is calculated by DFT, and not measured, in our plane-wave PAW DFT code. Each is under its method's name: the screened hybrid HSE06; DD-r²SCAN, which is r²SCAN with a share of 1/ε∞ = 0.22 of unscreened exact exchange; the middle-range hybrid HISS; or plain r²SCAN, whose gap is too narrow. The cell has 144 sites, on r²SCAN's lattice, with one mean-value k-point and smooth cutoffs centred on 510 eV (HSE06 and HISS) and 540 eV (DD-r²SCAN and r²SCAN). Each charge's start came from a search of many sites, shapes and spins in r²SCAN and HSE06. HSE06 relaxed those starts. To find two states that a downhill path joins, one charge's structure is then given the other charge and relaxed. Each method relaxed both states at those spins, and followed each along the line through the minima, with closed shells kept unpolarised. Lower electronic states were searched for at both minima's structures, and not at the other points. The points take a looser SCF tolerance than the default, which moved a test's energy by under 0.2 meV. Where the carrier leaves its orbital on the defect, the difference of the two curves is extended as a straight line. Levels have Kumagai and Oba's correction (Phys. Rev. B 89, 195205), and count from that method's own band edges. The ions beyond the cell are added, as a second vibration that a point charge displaces, to the relaxation energies, Huang–Rhys factors, light, barriers and cross-sections. Cross-sections follow Alkauskas, Yan and Van de Walle (Phys. Rev. B 90, 075202), on each method's anharmonic curves. All take HSE06's electron–phonon coupling with the bands within 26 meV of the edge, uncorrected for the cell's charge, and a point charge's Sommerfeld factor at HSE06's harmonic mean mass. That analysis is by our own code. There is no spin–orbit coupling, dispersion term, vibrational entropy or narrowing of the gap by vibrations.", "lab_check": {"result": "This kind missed most of the marks that were set before it was compared with measurements. Only its levels passed. The figures are HSE06's, mostly for Si, Ge and GaN, and no gate oxide or silicon nitride was checked.", "levels": "Passed in HSE06 and DD-r²SCAN, and missed in the other two. 55 of 57 were found, and missed by 0.13 eV on average (10% of the gap), and by up to 0.67. DD-r²SCAN's missed by 0.13, HISS's by 0.18 and r²SCAN's by 0.28. Differences within a host missed by 0.14 eV, which is 90% of their mean size, though those over 0.2 eV had the right sign in 93% of pairs. The only three in oxides (Ga₂O₃ and ZnO) were all about 0.4 eV too shallow (34 to 71% of their depth). HSE06's gaps of GaN and AlN are 8% too narrow, and the other hybrids' 5 to 16% too wide. Oxides' gaps may be further off.", "relaxation_energies": "Missed. 20 were too large by 0.17 eV on average (53% of the measured mean), as an offset and not a factor, and the other hybrids' were larger still. In GaN about 0.07 eV of that comes from how the measured ones are defined. Changes within a host were good to 28%, and those over 0.1 eV had the right sign in 96% of pairs. Ten phonon energies were 37% too low, largely as they leave out the ions beyond the cell.", "light": "Missed. All 16 energies were too low, by 0.45 eV on average (17%; DD-r²SCAN's missed by 12% and HISS's by 11%) and by up to 1.3 in ZnO, though changes over 0.2 eV within a host all had the right sign. Ten widths in GaN were within 11% on average, but their order was unreliable.", "cross_sections": "Missed badly. 30 of 44 got a value. The 16 that release under three times their relaxation energy were off by a median factor of 10, and by up to 10⁵. The other 14 were off by a median factor of about 6,000, and by up to 10¹⁰ or more, nearly all too low, as were all 7 at attractive centres.", "barriers": "Missed. The cross-sections' own had a value for only 11, which missed by 0.02 eV on average, or as much as their size. Of the 16 classical barriers on the curves, 8 were under 0.1 eV, and the rest were 0.12 to 2.3 eV. So a high barrier or a small cross-section here doesn't show that the real capture is slow."}, "known_error": "A random sample, of 69 levels of 25 defects, was repeated in HSE06 in a cell about twice as large, at one k-point. In gaps over 2 eV the levels moved by 0.3% of the gap on average, the relaxation energies by 1.5% of their mean and the barriers by 5% of theirs. In narrower gaps those were 1.3%, 7% and 27%, the last mostly in a few cases. Cross-sections typically moved under twofold, but at worst by over 10⁵ (in Ge). By the later, fuller set of those repeats, about one in nine distances between the minima, and one in seven Huang–Rhys factors, moved by 10% or more. Searching 26 crossings in all coordinates changed their barriers by about 20% of their mean, and lowered 5 by over 0.1 eV. In a small cell, VASP's HSE06 repeated 172 sums of the two relaxation energies to 0.3% of their mean in the wider gaps, and to 0.5% in the narrower. In one more it ended in another electronic state, and was 55% higher. A barrier that rests on an extended curve is rough. Searching 47 defects again, with three times the random moves, found a state that was over 0.1 eV lower at 5 of their 154 stable charges (3%), all in oxides.", "definitions": "Q is the mass-weighted distance along the straight line from the higher charge's minimum (x = 0) to the lower's (x = 1). A charge's relaxation energy is its energy at the other's structure above its own minimum. Its phonon energy is from the cell's curvature along Q about that minimum, and its Huang–Rhys factor counts the phonons in its relaxation. A barrier on the curves is the least classical energy at which the two states meet, with the carrier at its band's edge. Tunnelling or a crossing off the line can make a real activation energy far lower, and a repulsive centre's field adds to it. Marcus's is (released − λ)²/4λ, for the mean relaxation energy λ, where the two are within twofold. A capture is inverted if it releases more than the final charge's relaxation energy. Light's energies are vertical ones, between the level and that band's edge. They're given where they lie in the gap and both charges keep the carrier on the defect, and don't show that it glows. A width is at half height, for a Gaussian. It takes one vibration along the line for all those in the cell, and so is narrower than they would give wherever soft and stiff ones both take part. A cross-section is for direct capture by many phonons alone, into one final structure, and is the coefficient over √(3kT/m), with the density-of-states mass. It leaves out capture through excited or hydrogen-like states, other vibrations, Auger capture and light, so a real one can be far larger. The carrier is taken to be in its band, though many oxides trap holes by themselves. A host's atom between the sites, with an empty site beside it, has sometimes just swung aside by about 1 Å, with its bonds whole. A small v is a vacancy.", "notes_with_values_in_HSE06_unless_they_name_another_method": ["In this host HSE06 traps a hole with no defect, about 0.11 eV from its band's edge. So a defect binds one only by as much as its level is deeper than that."], "band_gap_eV": {"HSE06": 5.72, "DD-r²SCAN": 6.58, "HISS": 6.58, "r²SCAN": 4.59}, "level_above_valence_band_eV": {"HSE06": 4.13, "DD-r²SCAN": 4.69, "HISS": 4.89, "r²SCAN": 3.32}, "distance_between_the_minima_u½Å": {"HSE06": 2.44, "DD-r²SCAN": 2.53, "HISS": 2.49, "r²SCAN": 2.48}, "longest_move_of_an_atom_Å": {"HSE06": 0.12, "DD-r²SCAN": 0.13, "HISS": 0.12, "r²SCAN": 0.13}, "part_of_each_relaxation_energy_from_ions_beyond_the_cell_eV": 0.28, "states": [{"charge": 2, "net_spin_μB": 1, "structure_in_HSE06": "One Ta lies between the sites, with 7 O at 2.07 to 2.39 Å and 2 Hf at 2.54 to 2.76 Å.", "relaxation_energy_eV": {"HSE06": 0.77, "DD-r²SCAN": 0.81, "HISS": 0.82, "r²SCAN": 0.74}, "phonon_energy_meV": {"HSE06": 26, "DD-r²SCAN": 26, "HISS": 27, "r²SCAN": 25}, "Huang_Rhys_factor": {"HSE06": 22.0, "DD-r²SCAN": 23.0, "HISS": 23.0, "r²SCAN": 22.0}}, {"charge": 1, "net_spin_μB": 0, "structure_in_HSE06": "One Ta lies between the sites, with 7 O at 2.08 to 2.38 Å and 3 Hf at 2.57 to 2.82 Å.", "relaxation_energy_eV": {"HSE06": 0.73, "DD-r²SCAN": 0.75, "HISS": 0.77, "r²SCAN": 0.69}, "phonon_energy_meV": {"HSE06": 25, "DD-r²SCAN": 25, "HISS": 26, "r²SCAN": 24}, "Huang_Rhys_factor": {"HSE06": 21.0, "DD-r²SCAN": 22.0, "HISS": 22.0, "r²SCAN": 20.0}}], "electron_capture": {"reaction": "Ta_i(+2) + e⁻ → Ta_i(+1)", "centre": "attractive", "energy_released_eV": {"HSE06": 1.59, "DD-r²SCAN": 1.89, "HISS": 1.69, "r²SCAN": 1.26}, "Marcus's_barrier_eV": {"HSE06": 0.23, "DD-r²SCAN": 0.39, "HISS": 0.25, "r²SCAN": 0.1}, "emitted_light_eV": {"HSE06": 0.86, "DD-r²SCAN": 1.13, "HISS": 0.92, "r²SCAN": 0.57}, "its_width_at_0_K_eV": {"HSE06": 0.43, "DD-r²SCAN": 0.44, "HISS": 0.44, "r²SCAN": 0.42}, "absorbed_light_that_frees_the_carrier_eV": {"HSE06": 2.36, "DD-r²SCAN": 2.69, "HISS": 2.5, "r²SCAN": 2.01}, "doubts_on_the_cross_section": "An attractive centre often captures much faster through its hydrogen-like states. A value over 2.7e-14 cm² passes what s-wave scattering allows at 300 K, so it only shows that the capture is very fast.", "direct_multiphonon_cross_section_at_300_K_cm²": {"HSE06": 2e-15, "DD-r²SCAN": 5e-17, "HISS": 1.2e-15, "r²SCAN": 4.6e-14}, "its_range_among_the_hybrids_in_decades": 1.6, "in_HSE06": {"coupling_eV_per_u½Å": 0.047, "coupling_taken_at": "Ta_i(+1)", "Sommerfeld_factor_at_300_K": 21.0, "coefficient_at_300_K_cm³_per_s": 1.9e-08, "cross_section_cm²": {"150 K": 1.5e-15, "450 K": 3.7e-15}, "its_activation_energy_near_300_K_eV": 0.03}}, "hole_capture": {"reaction": "Ta_i(+1) + h⁺ → Ta_i(+2)", "centre": "repulsive", "energy_released_eV": {"HSE06": 4.13, "DD-r²SCAN": 4.69, "HISS": 4.89, "r²SCAN": 3.32}, "barrier_rests_on_an_extended_curve_in": "HSE06, DD-r²SCAN, HISS and r²SCAN", "barrier_on_the_curves_eV": {"HSE06": "over 2.5", "DD-r²SCAN": "over 2.5", "HISS": "over 2.5"}, "Marcus's_barrier_eV": {"HSE06": "over 2.5", "DD-r²SCAN": "over 2.5", "HISS": "over 2.5", "r²SCAN": 2.37}, "emitted_light_eV": {"HSE06": 3.36, "DD-r²SCAN": 3.89, "HISS": 4.07, "r²SCAN": 2.58}, "its_width_at_0_K_eV": {"HSE06": 0.45, "DD-r²SCAN": 0.46, "HISS": 0.46, "r²SCAN": 0.44}, "absorbed_light_that_frees_the_carrier_eV": {"HSE06": 4.86, "DD-r²SCAN": 5.45, "HISS": 5.66, "r²SCAN": 4.01}, "doubts_on_the_cross_section": "In HSE06 the capture releases over three times its relaxation energy, where one vibration gives far too little, and other routes usually take over.", "direct_multiphonon_cross_section_at_300_K_cm²": {"HSE06": "under 1e-24", "DD-r²SCAN": "under 1e-24", "HISS": "under 1e-24", "r²SCAN": "under 1e-24"}, "in_HSE06": {"coupling_eV_per_u½Å": 0.0042, "coupling_taken_at": "Ta_i(+2)", "Sommerfeld_factor_at_300_K": 0.0014}}, "agreement_between_methods": {"the_level_lies": {"in the gap's upper half": "HSE06, DD-r²SCAN, HISS and r²SCAN"}, "the_lower_barrier_on_the_curves_is": {"the electron's": "HSE06, DD-r²SCAN, HISS and r²SCAN"}, "the_electron's_capture_is": {"inverted": "HSE06, DD-r²SCAN, HISS and r²SCAN"}, "the_hole's_capture_is": {"inverted": "HSE06, DD-r²SCAN, HISS and r²SCAN"}, "range_of_λ_among_the_hybrids_as_percent_of_its_mean": 6}, "atoms_in_HSE06": {"orbital_that_takes_the_carrier": "By Löwdin's projections at x = 0.5 and one k-point, which can make like atoms differ, it has 48% on Ta1 (mostly d) and 18% on Hf2 (mostly d), and 1% on the half of the atoms that is furthest from the defect.", "bonds_and_near_distances_that_change_most_Å_from_+2_to_+1": ["O6–Hf5 2.864 → 2.723", "O5–Ta1 2.194 → 2.307", "O4–Ta1 2.118 → 2.201", "O2–Ta1 2.100 → 2.174", "O3–Hf3 2.437 → 2.364", "Hf4–O7 2.456 → 2.402"], "columns": "atom | place at x = 0, in Å from the defect's middle | move to x = 1, in Å | moments at x = 0 and 1, in μB | Bader charges likewise", "nearest_atoms": ["Ta1 | 0.00 0.00 0.00 | 0.07 0.01 0.09 | 0.49 0.00 | 1.88 1.56", "O1 | -0.73 -1.24 1.49 | 0.00 -0.01 0.04 | 0.01 0.00 | -1.36 -1.36", "O2 | -1.19 1.65 0.51 | -0.03 0.04 0.08 | 0.04 0.00 | -1.37 -1.38", "O3 | 1.63 1.21 -0.60 | 0.05 0.00 0.01 | 0.02 0.00 | -1.40 -1.40", "O4 | -0.24 -1.79 -1.10 | -0.01 -0.01 -0.01 | 0.02 0.00 | -1.36 -1.36", "O5 | -0.62 0.65 -2.00 | 0.05 0.03 -0.02 | 0.02 0.00 | -1.37 -1.38", "O6 | 0.98 0.92 1.77 | 0.03 0.07 0.08 | 0.01 0.00 | -1.41 -1.41", "O7 | 1.98 -1.30 -0.29 | 0.01 -0.03 -0.03 | 0.01 0.00 | -1.40 -1.40", "Hf1 | 1.21 -0.40 -2.20 | -0.01 -0.01 0.02 | 0.03 0.00 | 2.48 2.46", "Hf2 | -2.47 0.00 1.24 | 0.04 0.00 -0.04 | 0.20 0.00 | 2.58 2.50", "Hf3 | 2.86 0.04 1.14 | -0.04 0.02 -0.02 | 0.02 0.00 | 2.74 2.68", "Hf4 | 3.26 -3.02 -1.49 | -0.01 0.01 0.00 | 0.00 0.00 | 2.76 2.76", "Hf5 | 2.43 2.27 3.85 | -0.02 -0.01 -0.03 | 0.00 0.00 | 2.78 2.77"]}, "curves_in_HSE06": {"columns": "x | Q in u½Å | the cell's energy in eV above its own minimum, of Ta_i(+2) | of Ta_i(+1). Brackets mark a point that the curve leaves out, as one charge's electrons are changing their state there or before it, and a dash one that wasn't obtained.", "points": ["-2.23 | -5.44 | 2.606 | (4.224)", "-1.65 | -4.03 | 1.406 | 2.945", "-1.09 | -2.66 | 0.605 | 1.875", "-0.53 | -1.30 | 0.143 | 1.026", "0.00 | 0.00 | 0.000 | 0.443", "0.25 | 0.61 | 0.031 | 0.251", "0.50 | 1.22 | 0.123 | 0.112", "0.75 | 1.83 | 0.276 | 0.028", "1.00 | 2.44 | 0.488 | 0.000", "1.56 | 3.80 | 1.176 | 0.143", "2.14 | 5.23 | 2.197 | 0.605", "2.73 | 6.65 | (3.378) | 1.406", "3.33 | 8.14 | – | 2.607"]}, "host_crystal": {"primitive_cell_Å": ["5.1136 0.0000 -0.0068", "0.0000 5.1816 0.0000", "-0.8647 0.0000 5.2237"], "supercell_matrix": [[-1, 2, -1], [1, 2, 1], [2, -1, -1]], "nearest_image_Å": 12.4, "means_over_directions_in_r²SCAN": {"optical_permittivity": 4.55, "static_permittivity": 17.6, "mean_longitudinal_optical_phonon_meV": 83}, "masses_of_one_band_and_valley_in_HSE06": {"electron": {"density_of_states": 1.6, "harmonic_mean": 1.3}, "hole": {"density_of_states": 3.1, "harmonic_mean": 2.7}}}, "run_times": ["HSE06 relaxation and search for lower electronic states in our DFT code, 3 runs (145 atoms): 32 to 42 s each on one H100.", "HSE06 in our DFT code: both charges' relaxations, the points of both curves, and the searches for lower electronic states (145 atoms): 267 s on one H100.", "HSE06 relaxation of the perfect supercell, and band edges in the primitive cell, in our DFT code (144 atoms): 19 s on one H200.", "HSE06 electron–phonon couplings with the band edges in our DFT code (145 atoms): 196 s on one H100.", "DD-r²SCAN in our DFT code: both charges' relaxations, the points of both curves, and the searches for lower electronic states (145 atoms): 345 s on one H100.", "DD-r²SCAN relaxation of the perfect supercell, and band edges in the primitive cell, in our DFT code (144 atoms): 17 s on one H200.", "HISS in our DFT code: both charges' relaxations, the points of both curves, and the searches for lower electronic states (145 atoms): 376 s on one H100.", "HISS relaxation of the perfect supercell, and band edges in the primitive cell, in our DFT code (144 atoms): 49 s on one H200.", "r²SCAN in our DFT code: both charges' relaxations, the points of both curves, and the searches for lower electronic states (145 atoms): 1,610 s on 32 vCPUs (AMD EPYC 9755).", "r²SCAN relaxation of the perfect supercell, and band edges in the primitive cell, in our DFT code (144 atoms): 20 s on 32 vCPUs (AMD EPYC)."]}